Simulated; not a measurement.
{"formula": "AlTaO4", "space_group": "Pnc2", "property": "second-order optical susceptibility", "method": {"name": "r²SCAN perturbation theory to third order, for the electrons at low frequency with the ions held", "program": "The DFT code, with our own scripts for the figures over directions", "known_error": "In our tests on 17 crystals with gaps over 1.5 eV in r²SCAN, a main entry was typically 15% from the one measured with infrared light and at worst 3 times it, in NaNO₂, and small entries were far rougher."}, "notes": ["The response has local fields but no excitons, and keeps r²SCAN's own gap, which is about 4.1 eV on its k-mesh, though a mesh can miss the band edges.", "d is half of χ⁽²⁾, in Voigt's notation with x, y and z along a, b and c. Symmetry, and Kleinman's at low frequency, gives the entries that aren't listed, and all change sign in the inverted crystal.", "A powder's d is Kurtz and Perry's root mean square over orientations, which ignores phase matching. The largest d is a size, without its sign.", "The values leave out spin–orbit coupling.", "The remaining notes are on the crystal's structure and ground state.", "In a wide-gap oxide of Ti, V, Nb, Ta, Mo or W, the gap in r²SCAN is typically 0 to 15% below the measured edge of absorption, by our tests."], "structure": {"cell": {"a": 4.836, "b": 4.583, "c": 5.467}, "sites": [["Al", "2a", 0, 0, 0], ["Ta", "2b", 0.5, 0, 0.3481], ["O", "4c", 0.1715, 0.2343, 0.271], ["O", "4c", 0.3202, 0.7166, 0.5442]], "relaxed_in": "r²SCAN", "starting_structure": "a calculated one from the Alexandria database"}, "values": {"powder_d_pm_per_V": 1.36, "largest_d_with_pump_and_harmonic_polarised_alike_pm_per_V": 2.51, "light_polarised_for_that_d": "along c", "d_pm_per_V": {"d33": -2.51, "d32": 1.64, "d31": -0.34}, "refractive_indices_for_light_polarised": {"along a": 2.055, "along b": 2.136, "along c": 2.045}, "miller_ratio_pm_per_V": 0.037}, "ground_state": {"method": "r²SCAN", "program": "dft", "energy_above_hull_meV_per_atom": 40, "magnetic_order": "none"}, "notes_on_the_results": {"notes": ["Miller's ratio is the powder's d over the cube of the mean linear susceptibility. The run bounds its own numerical error at 0.02 pm/V in an entry of d.", "The remaining notes are on the crystal's structure and ground state.", "The crystal lies 40 meV per atom above another structure of this formula, a measured one (COD 9004254) in space group Pbcn."]}, "run_times": {"this_property": ["r²SCAN DFPT Raman tensors and χ⁽²⁾ with their ground state (12 atoms, 48 k-points, 80-point k-mesh for the density and further k-points of its own for the field's response): 14 s on 16 vCPUs (AMD EPYC)."]}}